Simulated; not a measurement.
{"formula": "CuH", "space_group": "P6_3mc", "property": "band gap under pressure", "method": {"name": "r²SCAN, from cells of slightly less and more volume with the shape and atoms relaxed, at 0 K", "program": "dft", "known_error": "In our tests of r²SCAN on nine mostly stiff crystals without moments, the gap's dE/d ln V was on average 1.0 eV from the measured one and its dE/dP 7 meV per GPa, though a soft crystal's error per GPa can be many times that."}, "caution": "Some of these results are doubtful; see the notes after them.", "values": {"gap_slope_with_pressure_meV_per_GPa": 4.2, "gap_slope_with_log_volume_eV": -0.5, "least_direct_gap_slope_with_log_volume_eV": 1.32, "hydrostatic_bulk_modulus_GPa": 119}, "measured": ["The measured bulk modulus is 72 GPa, from a Murnaghan equation of state (quoted by Donnerer et al., The Journal of Chemical Physics, 2013).", "A bulk modulus that is fitted to volumes under pressure depends on how fast the fit lets it rise with pressure, and can be off by several per cent. At room temperature it also tends to lie below its value at 0 K.", "Measured: bulk modulus 72.5 GPa (298 K, DAC XRD compression)."], "structure": {"cell": {"a": 2.83, "c": 4.539}, "sites": [["Cu", "2b", "1/3", "2/3", 0], ["H", "2b", "1/3", "2/3", 0.3802]], "relaxed_in": "r²SCAN", "starting_structure": "a measured one from the Crystallography Open Database"}, "ground_state": {"method": "r²SCAN", "program": "dft", "energy_above_hull_meV_per_atom": 116, "band_gap_eV": 0.74, "magnetic_order": "none"}, "notes_on_the_results": {"notes": ["With 2% less and more volume (steps of 0.02 in ln V), and the shape and atoms relaxed, the pressure changes by +2.48 and −2.27 GPa, which is a bulk modulus of 119 GPa. Each 1% of volume changes a by 0.33% and c by 0.33%.", "The r²SCAN gap changes by +9 meV when squeezed and by −11 meV when stretched, so dE/d ln V is −0.50 eV and dE/dP is 4.2 meV per GPa.", "The least direct gap changes by −27 meV when squeezed and by +26 meV when stretched, so its dE/d ln V is 1.32 eV and its dE/dP is −11.1 meV per GPa.", "A slope of under 1 eV in the volume is within the method's error, so even its sign is unsure.", "The remaining notes are on the crystal's structure and ground state.", "Its volume ends 6% smaller than in the measured structure from which it began, which is beyond the usual error.", "Learned potentials relaxed some other structures of this formula and put them higher, and DFT didn't calculate them, so one may still be lower.", "At its size, the gap in r²SCAN is typically 20 to 40% too narrow, by our tests, and can be under half the real one."]}, "run_times": {"this_property": ["r²SCAN relaxation in a fixed cell, 3 runs (4 atoms, 1,352 k-points): from 4 s (2 steps) to 5 s (3 steps) on 4 vCPUs (AMD EPYC), summing to 13 s.", "r²SCAN relaxation in a fixed cell, 4 runs (4 atoms, 1,352 k-points): from 5 s (1 step) to 8 s (3 steps) on 4 vCPUs (AMD EPYC), summing to 27 s.", "r²SCAN single point with band energies, 3 runs (4 atoms, 847 k-points, bands at 77 k-points): 5 s each on 4 vCPUs (AMD EPYC), summing to 15 s.", "Together these used 3.7 vCPU-minutes."]}}